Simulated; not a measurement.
{"formula": "MgGeSb2", "space_group": "I-42d", "property": "point defect", "of": {"defect": "Sb on Ge's site"}, "method": {"name": "HSE06 supercell at one k-point, with the atoms held where r²SCAN+rVV10 left them after a search in PBEsol, and corrected for its size", "program": "VASP 6.6.1, with our DFT code for the band gap and the permittivities, our DFT code for the step to the valence-band top, and pydefect 0.10.1 for the correction", "known_error": "This sort of defect wasn't checked systematically, but donors' levels deeper than 0.1 eV were 0.3 eV from measured ones on average, and anion vacancies' 0.5 eV. Any check of this hybrid's levels against measurement, here or in the notes, used r²SCAN's step from the supercell's highest filled level to the valence-band top. None was repeated with the hybrid's own step, which is used here. That step is calculated in our DFT code, and is taken to be the same in VASP."}, "notes": ["Charges from +1 to −1 were calculated, in a supercell of 48 atoms whose images lie 11.8 Å apart. There, at one mean-value k-point, away from Γ, VASP relaxed twelve defect structures with PBEsol, and then, with r²SCAN+rVV10, the best at each charge that the defect held. A relaxation stops, often at its first step in the second functional, once it is predicted to gain under 4 meV more in the first or 8 meV in the second, and that gain is counted. One that runs out of steps may have up to 50 meV left. The size correction (after Kumagai and Oba) uses a static permittivity of 14.1 to 14.9 by axis.", "Only the nearest neighbours are listed, so longer bonds may be left out.", "The remaining notes are on the crystal's structure and ground state.", "Without spin–orbit coupling, a narrow gap in r²SCAN+rVV10 of a compound of Sb, Te, Hg or Tl can be too wide as well as too narrow.", "With spin–orbit coupling a gap in r²SCAN+rVV10 is usually too narrow, so it needn't be nearer the real one than the gap without."], "structure": {"cell": {"a": 6.41, "c": 12.089}, "sites": [["Mg", "4a", 0, 0, 0], ["Ge", "4b", 0, 0, 0.5], ["Sb", "8d", 0.2717, 0.25, 0.125]], "relaxed_in": "r²SCAN+rVV10", "starting_structure": "a calculated one from the Alexandria database"}, "values": {"host_band_gap_eV": 1.0, "stable_charges": [1, 0], "transition_levels": [{"charges": "+1/0", "above_valence_band_eV": 0.89, "below_conduction_band_eV": 0.11}]}, "ground_state": {"method": "r²SCAN+rVV10", "program": "our DFT code", "energy_above_hull_meV_per_atom": 94, "magnetic_order": "none"}, "notes_on_the_results": {"notes": ["VASP then ran HSE06 on three of the defect's structures and on the perfect cell, with the atoms held. Those are the states that were stable in r²SCAN or might become so, and the hybrid hasn't tested any other charge. The valence-band top is the perfect cell's highest level, moved by HSE06's own step from its k-point to the true top, and the gap of 1.0 eV is HSE06's by our DFT code. These values leave out spin–orbit coupling, which narrows the ground state's gap by 0.16 eV. The step from the perfect cell's highest filled level to the valence-band top is 0.39 eV, by two HSE06 runs in our DFT code on r²SCAN+rVV10's structures: the perfect supercell at its one k-point, and the crystal's own cell on a k-mesh. Having only one k-point shifts that level, usually downwards through the exact exchange, and counting the step from it cancels that error.", "As the Fermi level rises through the gap, the defect's charge goes from +1 to 0. (+1/0) lies 0.89 eV above the valence-band top and 0.11 eV below the conduction-band bottom. No negative state was found to be stable in the gap (though the crossing (0/−1) lies only 0.03 eV inside the conduction band).", "Counting from the valence-band top, the study from r²SCAN+rVV10's energies, in the same gap, has (+1/0) at 0.77 eV; (0/−1) at 0.83 eV.", "At a charge of +1, it has 4 Sb at 2.83 Å, where Ge had 4 Sb at 2.64 Å. At a charge of 0, with one unpaired electron and 77% of the atoms' spin on five Sb, it has 4 Sb at 2.88 Å, where Ge had 4 Sb at 2.64 Å."]}, "run_times": {"this_property": ["Our DFT code, r²SCAN single point, 2 runs (8 atoms): 8 s (36 k-points) and 11 s (147 k-points) on 4 vCPUs (AMD EPYC).", "Our DFT code, r²SCAN single point with band energies, 2 runs (8 atoms, 5×5×5 k-mesh): 9 s (bands at 7 k-points) and 21 s (bands at 61 k-points) on 4 vCPUs (AMD EPYC).", "Our DFT code, HSE06 single point with band energies (8 atoms, 75 k-points, bands at 3 k-points): 64 s on 16 vCPUs (AMD EPYC).", "Our DFT code, r²SCAN single point with band energies (8 atoms, 75 k-points, bands at 4 k-points): 7 s on 4 vCPUs (AMD EPYC).", "Our DFT code, r²SCAN DFPT Γ-point phonons, permittivity and Born charges with their ground state (8 atoms, 147 k-points, further k-points of its own for the field's response): 59 s on 16 vCPUs (AMD EPYC).", "pydefect, finite-size charge corrections, 13 runs: 2 to 3 s each on 4 vCPUs, summing to 30 s.", "Our DFT code, HSE06 single point of the perfect supercell for the step to the valence-band top (48 atoms, 1 k-point): 10 s on 16 vCPUs (Intel Xeon).", "Our DFT code, HSE06 single point with band edges for the step to the valence-band top (8 atoms, 100 k-points): 11 s on 16 vCPUs (Intel Xeon).", "Its runs, timed or not, include those on the perfect crystal, and the semilocal search for the defect's structures."]}}